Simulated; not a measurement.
{"material": "amorphous SiO₂/largely crystalline HfO₂ with an oxide layer of 75% B and 25% Sm", "family": "dipole layers between amorphous silica and largely crystalline hafnia", "design": {"dopant": "Sm", "codopant": "B", "share": 75}, "added_cations_1e14_per_cm2": {"B": 5.44, "Sm": 1.81}, "method": "Learned potentials made this structure. NEP89 quenched the two films, and PET-MAD relaxed them, and then, with every mass set to 25 u, melted the middle of the stack at 5000 K, held it at 3200 K for 4.5 ps, cooled it to 1400 K in 9 ps and then to 100 K, and relaxed it. r²SCAN in our DFT code at 500 eV (PAW, Γ point, dipole correction) then relaxed it for up to 12 steps, towards 0.12 eV/Å. Atoms tagged 0 stayed where the potentials put them, and those tagged 2 moved as one body. The undoped stacks' and crystalline oxides' values were calculated beforehand in our DFT code, with the same PAW files. A threshold shift is the vacuum step of a blank, which is the same stack with a layer of HfO₂, less this stack's. The learned potential is poor for open 4f shells, so it melted Y in place of Sm, and only the DFT relaxation tells the two apart. There Sm is trivalent, with its 4f electrons held in the core, so their levels are left out of the gap.", "check_against_measurements": "This method missed its check: for six elements, differences between mean shifts were 0.32 V off, where 0.25 was allowed and predicting no change gives 0.44. That supports a large change's direction, and not its size. The other quantities are unchecked. No measured shift was compared for B. No measured shift was compared for Sm.", "limits": "There is no silicon channel, gate metal or fixed charge, and the layer was put at the interface by hand. The potentials have no explicit long-range electrostatics. PET-MAD's energies favour large dipoles more than r²SCAN's do, so it probably exaggerates differences between layers. The slab's free faces can set its gap. The melt's height is fixed by an assumed volume for each oxide, which the added thickness mostly repeats.", "note": "This is one small glass. Its step scatters from glass to glass by 0.6 to 1.2 V, depending on the layer, so only the mean of many is a prediction. A state's shares are as our DFT code divides it among the atoms, and another division would give other shares.", "caution": "Some of these results are doubtful; see the notes after them.", "zero_of_the_shifts": "The blank only adds HfO₂ to HfO₂, which should shift nothing, yet its vacuum step lies 0.26 ± 0.05 V from that of the stack with no layer, for an unknown cause. So the zero of these shifts is unsure by about that much, and those from the blank were mostly more negative than the measured ones. This layer's mean shift is negative from the blank and positive from the stack with no layer, so the calculation doesn't show which way it moves a threshold.", "threshold_shift_of_all_cells_V": {"mean": -0.208, "standard_error": 0.078, "cells": 127, "mean_from_the_stack_with_no_layer": 0.052}, "r2SCAN": {"vacuum_step_hafnia_less_silica_eV": 0.071, "slab_gap_eV": 3.859, "highest_filled_state_shares": {"O": 0.95, "Si": 0.0, "Hf": 0.05, "B": 0.0, "Sm": 0.0}, "lowest_empty_state_shares": {"O": 0.37, "Si": 0.0, "Hf": 0.62, "B": 0.01, "Sm": 0.01}, "threshold_shift_V": -1.893, "largest_force_left_eV_per_angstrom": 2.216, "dopants": {"B": {"effective_coordination_number": 2.93, "oxygen_bond_angstrom": 1.382, "share_of_its_oxygens_on_Si": 0.18, "share_of_its_oxygens_on_Hf": 0.76}, "Sm": {"effective_coordination_number": 4.05, "oxygen_bond_angstrom": 2.299, "share_of_its_oxygens_on_Si": 0.38, "share_of_its_oxygens_on_Hf": 0.5}}, "Si_O_Si_bridges": 43, "oxygens_on_one_Si": 10, "O_O_bonds": 0}, "structure_from_the_learned_potentials": {"cell_angstrom": [10.5, 10.5, 29.0], "elements": "O O Si O O O O O O Si Si Si Si O O Si O Si O O O Si Si O O Si O O Si O O O O Si O Si Si O O Si O O O O O O O O Si O O O Si O O O O Si Si Si Si O Si Si O O O O O Si O O Hf O O Hf O Hf Hf O O O Hf Hf O O Hf O Hf O Hf O O O Hf O Hf O O O O O Hf O O O O O O O O O O O O O O O O Hf O O Hf Hf O O O Hf O O Hf Hf O O O Hf O O Hf Hf O Hf Hf Hf O B O O B O O Sm O B O O B O B O O B O Sm", "tags": "11001001010010001110111011101010100111100110100101100101011000010011101021212121212121112222221211111221222211121111211111121122221122221221212211111111111111111111", "positions_angstrom": [[1.28, 0.392, 12.198], [4.44, 8.165, 10.076], [0.344, 5.976, 6.355], [9.718, 9.804, 5.543], [5.354, 5.64, 10.105], [4.152, 6.838, 8.042], [7.251, 0.693, 5.428], [9.808, 6.478, 11.007], [0.529, 8.757, 7.662], [5.898, 10.094, 14.372], [0.458, 9.596, 9.034], [3.5, 6.407, 6.615], [3.953, 8.005, 13.333], [6.832, 5.11, 6.905], [0.654, 3.058, 8.086], [5.507, 4.121, 6.773], [6.778, 10.367, 9.967], [9.702, 8.107, 11.345], [7.984, 5.605, 9.322], [6.113, 8.684, 8.047], [1.154, 2.697, 10.542], [5.399, 4.045, 9.823], [8.483, 5.521, 10.868], [4.323, 5.068, 6.158], [0.571, 8.376, 12.2], [1.712, 9.424, 11.698], [5.264, 3.084, 13.349], [5.189, 3.599, 8.281], [0.313, 2.099, 9.352], [5.562, 2.706, 5.901], [9.041, 4.026, 11.264], [8.28, 10.356, 7.631], [6.37, 10.05, 12.77], [6.818, 10.139, 8.314], [4.544, 0.043, 5.511], [1.575, 1.575, 13.248], [4.294, 6.676, 10.774], [5.008, 1.195, 11.477], [9.729, 9.016, 9.976], [5.759, 1.071, 6.065], [3.595, 9.379, 7.662], [5.142, 8.58, 14.298], [6.807, 3.34, 10.204], [9.48, 6.137, 7.284], [2.836, 6.076, 10.987], [8.721, 3.647, 7.635], [3.735, 7.748, 5.653], [1.743, 9.352, 10.078], [0.486, 8.895, 6.028], [9.209, 1.995, 9.712], [7.38, 5.9, 11.978], [1.92, 6.02, 6.832], [4.563, 8.34, 8.466], [7.691, 1.569, 11.779], [1.916, 9.595, 5.583], [4.896, 7.088, 12.333], [0.292, 7.362, 5.458], [4.366, 2.52, 12.131], [6.491, 0.501, 11.448], [8.717, 0.44, 6.159], [3.476, 9.358, 6.033], [0.119, 4.393, 5.876], [10.071, 3.192, 6.87], [8.205, 2.706, 10.738], [9.642, 1.796, 6.158], [0.574, 0.648, 8.658], [3.1, 9.047, 12.471], [2.816, 2.496, 12.645], [4.238, 3.533, 10.862], [8.234, 5.179, 7.772], [8.407, 8.35, 12.245], [5.866, 0.78, 7.661], [6.686, 5.898, 22.046], [6.394, 3.377, 15.413], [4.937, 7.011, 21.755], [7.737, 4.833, 15.523], [6.685, 4.525, 23.518], [5.102, 4.651, 19.432], [1.439, 3.234, 23.146], [0.055, 7.603, 18.047], [3.188, 4.525, 23.517], [8.298, 5.165, 17.344], [8.438, 8.484, 23.142], [7.049, 7.264, 13.33], [1.44, 9.74, 21.559], [8.758, 6.805, 14.543], [8.468, 4.954, 19.306], [10.018, 0.646, 19.882], [3.186, 5.898, 22.043], [3.187, 9.775, 23.518], [10.187, 0.651, 22.042], [10.187, 4.528, 23.518], [3.188, 2.084, 23.572], [6.688, 7.334, 23.571], [8.264, 1.805, 19.272], [1.439, 4.489, 21.562], [1.265, 8.479, 16.733], [1.848, 1.985, 17.489], [4.433, 1.181, 17.952], [4.869, 0.671, 14.917], [9.89, 8.79, 15.417], [8.436, 4.489, 21.563], [8.438, 3.234, 23.145], [2.446, 6.822, 17.052], [10.187, 2.086, 23.57], [3.186, 7.334, 23.568], [4.937, 1.763, 21.755], [10.187, 7.337, 23.57], [6.987, 3.355, 19.328], [3.192, 0.743, 19.836], [8.204, 1.282, 17.422], [8.436, 9.739, 21.558], [5.103, 5.211, 17.59], [10.193, 5.947, 19.921], [7.245, 9.852, 15.211], [2.921, 9.796, 16.783], [8.437, 7.014, 21.754], [3.37, 5.84, 19.884], [6.713, 5.833, 19.922], [8.926, 0.109, 16.056], [2.146, 8.534, 19.011], [8.024, 9.18, 18.717], [3.252, 1.338, 16.156], [6.687, 0.648, 22.045], [5.632, 9.099, 18.729], [3.637, 3.026, 19.369], [10.186, 9.777, 23.511], [1.438, 8.484, 23.142], [4.937, 9.736, 21.561], [1.439, 1.766, 21.755], [9.911, 9.259, 19.171], [1.308, 2.95, 19.084], [4.938, 4.487, 21.56], [6.688, 2.084, 23.571], [6.688, 9.775, 23.517], [4.938, 8.482, 23.144], [1.499, 4.61, 18.221], [8.437, 1.765, 21.754], [3.187, 0.648, 22.046], [3.741, 9.653, 18.659], [1.437, 7.014, 21.753], [1.597, 6.416, 19.028], [10.186, 5.9, 22.046], [4.938, 3.233, 23.144], [4.013, 3.222, 15.432], [9.848, 7.543, 14.893], [9.543, 1.456, 14.813], [0.709, 7.085, 14.951], [6.791, 9.696, 19.108], [2.981, 7.138, 14.319], [10.476, 10.074, 17.45], [1.538, 4.45, 11.66], [0.382, 2.704, 13.323], [3.836, 1.724, 19.063], [9.173, 3.819, 14.573], [1.658, 5.278, 13.666], [9.821, 2.681, 14.269], [6.805, 0.404, 19.822], [5.248, 3.142, 14.747], [1.954, 1.006, 14.683], [9.762, 3.239, 19.233], [1.709, 6.454, 14.216], [6.262, 6.054, 14.765], [3.938, 5.509, 16.007]]}, "structure_after_r2SCAN": {"cell_angstrom": [10.5, 10.5, 29.0], "elements": "O O Si O O O O O O Si Si Si Si O O Si O Si O O O Si Si O O Si O O Si O O O O Si O Si Si O O Si O O O O O O O O Si O O O Si O O O O Si Si Si Si O Si Si O O O O O Si O O Hf O O Hf O Hf Hf O O O Hf Hf O O Hf O Hf O Hf O O O Hf O Hf O O O O O Hf O O O O O O O O O O O O O O O O Hf O O Hf Hf O O O Hf O O Hf Hf O O O Hf O O Hf Hf O Hf Hf Hf O B O O B O O Sm O B O O B O B O O B O Sm", "tags": "11001001010010001110111011101010100111100110100101100101011000010011101021212121212121112222221211111221222211121111211111121122221122221221212211111111111111111111", "positions_angstrom": [[1.152, 0.308, 12.129], [4.435, 8.123, 10.066], [0.344, 5.976, 6.355], [9.718, 9.804, 5.543], [5.322, 5.592, 10.126], [4.152, 6.838, 8.042], [7.251, 0.693, 5.428], [9.891, 6.402, 10.996], [0.529, 8.757, 7.662], [6.108, 9.966, 14.201], [0.458, 9.596, 9.034], [3.5, 6.407, 6.615], [3.952, 8.116, 13.203], [6.832, 5.11, 6.905], [0.654, 3.058, 8.086], [5.507, 4.121, 6.773], [6.902, 10.322, 9.927], [9.893, 8.036, 11.37], [8.005, 5.617, 9.318], [6.113, 8.684, 8.047], [1.185, 2.704, 10.544], [5.39, 4.012, 9.822], [8.478, 5.552, 10.87], [4.323, 5.068, 6.158], [0.871, 8.195, 12.056], [1.823, 9.44, 11.583], [5.376, 2.978, 13.125], [5.189, 3.599, 8.281], [0.338, 2.104, 9.36], [5.562, 2.706, 5.901], [9.028, 4.048, 11.275], [8.28, 10.356, 7.631], [6.548, 9.858, 12.602], [6.818, 10.139, 8.314], [4.544, 0.043, 5.511], [1.622, 1.434, 13.196], [4.198, 6.61, 10.72], [5.074, 1.037, 11.367], [9.802, 8.962, 10.013], [5.759, 1.071, 6.065], [3.595, 9.379, 7.662], [5.216, 8.528, 14.162], [6.831, 3.349, 10.176], [9.48, 6.137, 7.284], [2.723, 6.015, 10.741], [8.721, 3.647, 7.635], [3.735, 7.748, 5.653], [1.827, 9.393, 9.969], [0.486, 8.895, 6.028], [9.237, 2.027, 9.725], [7.413, 6.043, 11.942], [1.92, 6.02, 6.832], [4.563, 8.34, 8.466], [7.714, 1.551, 11.759], [1.916, 9.595, 5.583], [4.639, 6.961, 12.304], [0.292, 7.362, 5.458], [4.408, 2.364, 12.002], [6.579, 0.436, 11.388], [8.717, 0.44, 6.159], [3.476, 9.358, 6.033], [0.119, 4.393, 5.876], [10.071, 3.192, 6.87], [8.206, 2.714, 10.743], [9.642, 1.796, 6.158], [0.574, 0.648, 8.658], [3.278, 9.271, 12.308], [2.917, 2.216, 12.581], [4.237, 3.394, 10.771], [8.234, 5.179, 7.772], [8.731, 8.306, 12.414], [5.866, 0.78, 7.661], [7.478, 5.705, 21.591], [6.599, 3.104, 15.121], [5.729, 6.818, 21.3], [7.751, 4.684, 15.494], [7.477, 4.332, 23.063], [5.876, 4.483, 18.991], [2.231, 3.041, 22.691], [0.838, 7.645, 17.839], [3.98, 4.332, 23.062], [8.943, 5.051, 17.013], [9.23, 8.292, 22.687], [7.242, 7.331, 13.419], [2.232, 9.547, 21.104], [8.817, 6.668, 14.58], [9.226, 4.834, 18.917], [10.756, 0.528, 19.445], [3.978, 5.705, 21.589], [3.979, 9.582, 23.063], [10.979, 0.458, 21.587], [10.979, 4.335, 23.064], [3.98, 1.891, 23.118], [7.48, 7.141, 23.116], [9.01, 1.717, 18.885], [2.231, 4.296, 21.107], [1.755, 8.4, 16.212], [2.36, 1.786, 17.417], [4.987, 1.045, 17.448], [5.167, 0.654, 14.619], [10.339, 8.525, 15.056], [9.228, 4.296, 21.108], [9.23, 3.041, 22.691], [2.937, 6.778, 16.649], [10.979, 1.893, 23.115], [3.978, 7.141, 23.114], [5.729, 1.57, 21.301], [10.979, 7.144, 23.115], [7.711, 3.211, 18.96], [3.99, 0.582, 19.457], [8.742, 1.21, 17.039], [9.228, 9.546, 21.103], [6.02, 4.892, 17.049], [10.998, 5.748, 19.472], [7.447, 9.508, 14.983], [3.372, 9.621, 16.462], [9.229, 6.821, 21.3], [4.178, 5.636, 19.42], [7.462, 5.697, 19.477], [9.246, -0.156, 15.792], [3.191, 8.216, 18.882], [8.651, 9.134, 17.949], [3.511, 1.163, 15.908], [7.479, 0.456, 21.59], [6.334, 8.984, 18.204], [4.41, 2.878, 18.972], [10.978, 9.584, 23.057], [2.23, 8.292, 22.687], [5.729, 9.543, 21.106], [2.231, 1.573, 21.3], [10.454, 9.203, 18.74], [2.072, 3.009, 18.888], [5.73, 4.294, 21.105], [7.48, 1.891, 23.117], [7.48, 9.582, 23.062], [5.73, 8.289, 22.689], [2.401, 4.506, 17.769], [9.229, 1.572, 21.299], [3.979, 0.456, 21.591], [4.447, 9.502, 18.257], [2.229, 6.821, 21.298], [2.375, 6.35, 18.661], [10.978, 5.707, 21.591], [5.73, 3.04, 22.689], [4.209, 3.006, 15.222], [10.052, 7.219, 14.78], [9.595, 1.213, 14.454], [0.664, 6.362, 14.755], [7.468, 9.618, 18.549], [2.69, 7.633, 14.188], [10.998, 9.959, 16.967], [1.367, 4.522, 11.706], [0.548, 2.685, 13.347], [4.517, 1.575, 18.621], [9.163, 3.632, 14.449], [2.529, 5.23, 13.636], [9.848, 2.53, 14.134], [7.584, 0.225, 19.384], [5.439, 2.88, 14.508], [2.034, 0.762, 14.587], [10.509, 3.132, 18.845], [1.946, 6.344, 14.146], [6.365, 5.96, 14.61], [4.299, 5.271, 15.745]]}, "notes_on_the_results": {"known_limit": "Where our DFT code holds a lanthanide's 4f shell in the core, it uses pslibrary's PAW files with an added f projector. That projector was set by agreement with VASP, so a repeat in VASP isn't wholly independent. "}, "run_times": ["melt and quench of 2 cells with the learned potential PET-MAD, 64 runs (164 atoms): 2,184 to 7,458 s each on 4 vCPUs (AMD EPYC, Intel Xeon).", "r²SCAN relaxation in our DFT code, 128 runs (164 atoms): 127 to 865 s each on 16 vCPUs (AMD EPYC, Intel Xeon).", "HSE06 single point in our DFT code, 4 runs (164 atoms): 640 to 742 s each on 16 vCPUs (AMD EPYC, Intel Xeon)."]}